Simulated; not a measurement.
{"formula": "Ni6GaAl2", "space_group": "P-3m1", "property": "electric field gradients and quadrupole couplings", "method": {"name": "r²SCAN", "program": "our DFT code", "known_error": "In our tests on 74 crystals, 83 quadrupole couplings of various elements lay typically 10% from the measured ones, and within 25% four times in five, though small ones can be far off."}, "notes": ["The gradients are for atoms at rest. Vzz is the tensor's principal value of largest size. A coupling is the size of eQVzz/h, for the isotope's tabulated quadrupole moment Q (Stone, IAEA, INDC(NDS)-0833, 2021). A site's number counts its element's sites in the structure's order."], "caution": "Some of these results are doubtful; see the notes after them.", "values": {"sites": {"Ni1": {"Vzz_1e21_V_per_m2": 1.35, "asymmetry": 0.0, "isotope": "61Ni", "quadrupole_coupling_size_MHz": 5.28, "highest_NQR_line_MHz": 2.64}, "Ni2": {"Vzz_1e21_V_per_m2": -1.81, "asymmetry": 0.0, "isotope": "61Ni", "quadrupole_coupling_size_MHz": 7.1, "highest_NQR_line_MHz": 3.55}, "Ni3": {"Vzz_1e21_V_per_m2": -0.64, "asymmetry": 0.0, "isotope": "61Ni", "quadrupole_coupling_size_MHz": 2.51, "highest_NQR_line_MHz": 1.26}, "Ga": {"Vzz_1e21_V_per_m2": 0.1, "asymmetry": 0.0, "isotope": "69Ga", "quadrupole_coupling_size_MHz": 0.433, "highest_NQR_line_MHz": 0.216}, "Al": {"Vzz_1e21_V_per_m2": 0.04}}}, "structure": {"cell": {"a": 3.992, "c": 7.363}, "sites": [["Ni", "2c", 0, 0, 0.3309], ["Ni", "2d", "1/3", "2/3", 0.1046], ["Ni", "2d", "1/3", "2/3", 0.4436], ["Ga", "1a", 0, 0, 0], ["Al", "2d", "1/3", "2/3", 0.7625]], "relaxed_in": "r²SCAN", "starting_structure": "a calculated one from the Alexandria database"}, "ground_state": {"method": "r²SCAN", "program": "our DFT code", "energy_above_hull_meV_per_atom": 80, "magnetic_order": "none"}, "notes_on_the_results": {"notes": ["By Löwdin's projections, Al's p orbital along the axis of Vzz holds 0.85 electrons, and the two across it 0.86 each on average. These counts move charge from anions to cations, so they compare only between sites with like neighbours, and to about 0.03 electron. In our tests an imbalance of under 0.2 electron followed the gradient poorly.", "The gradient at Ni1, Ni2 and Ni3 is less sure than the known error says. In our repeats of gradients over 0.3 × 10²¹ V/m² that passed our other checks, our DFT code's and VASP's sizes differed by over a quarter at 17 of 48 sites of Ni and 12 of 44 of Ir, against 4% of all others.", "At Ni1, Ni2, Ni3 and Ga, a coarser mesh of k-points may change the gradient by up to a quarter, or by 0.04 × 10²¹ V/m² where it is small.", "At Al the asymmetry comes out as 0.00, with Vzz along c (towards a neighbouring Ni), and 27Al's coupling and highest NQR line as 0.138 and 0.041 MHz. Only Vzz is given as a value, and it shows only that the gradient is near zero, since in a metal so small a one may be mostly the k-mesh's noise."]}, "run_times": {"this_property": ["Our DFT code, r²SCAN single point with electric field gradients, 2 runs (9 atoms): 14 s (2,187 k-points) and 20 s (4,356 k-points) on 16 vCPUs (AMD EPYC).", "Our DFT code, r²SCAN single point (9 atoms, 1,029 k-points): 40 s on 4 vCPUs (Intel Xeon).", "Together these used 12 vCPU-minutes."]}}